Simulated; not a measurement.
{"formula": "KNbO3", "space_group": "P4mm", "property": "electric field gradients and quadrupole couplings", "method": {"name": "r²SCAN", "program": "dft", "known_error": "In our tests on 74 crystals, 83 quadrupole couplings of various elements lay typically 10% from the measured ones, and within 25% four times in five, though small ones can be far off."}, "notes": ["The gradients are for atoms at rest. Vzz is the tensor's principal value of largest size. A coupling is the size of eQVzz/h, for the isotope's tabulated quadrupole moment Q (Stone, IAEA, INDC(NDS)-0833, 2021). A site's number counts its element's sites in the structure's order.", "The remaining notes are on the crystal's structure and ground state.", "The gap in r²SCAN is typically 20 to 30% too narrow, by our tests."], "structure": {"cell": {"a": 3.975, "c": 4.107}, "sites": [["K", "1a", 0, 0, 0], ["Nb", "1b", 0.5, 0.5, 0.4829], ["O", "1b", 0.5, 0.5, 0.0337], ["O", "2c", 0.5, 0, 0.5269]], "relaxed_in": "r²SCAN", "starting_structure": "a calculated one from the Materials Project"}, "values": {"sites": {"K": {"Vzz_1e21_V_per_m2": 0.021, "asymmetry": 0.0, "isotope": "39K", "quadrupole_coupling_size_MHz": 0.031, "highest_NQR_line_MHz": 0.015}, "Nb": {"Vzz_1e21_V_per_m2": 5.73, "asymmetry": 0.0, "Vzz_axis": "along c (towards a neighbouring O)", "isotope": "93Nb", "quadrupole_coupling_size_MHz": 44.3, "highest_NQR_line_MHz": 7.39}, "O1": {"Vzz_1e21_V_per_m2": 1.16, "asymmetry": 0.0, "isotope": "17O", "quadrupole_coupling_size_MHz": 0.719, "highest_NQR_line_MHz": 0.216}, "O2": {"Vzz_1e21_V_per_m2": 2.43, "asymmetry": 0.04, "isotope": "17O", "quadrupole_coupling_size_MHz": 1.51, "highest_NQR_line_MHz": 0.452}}}, "measured": ["The measured quadrupole coupling of its Nb atoms is 23.1 MHz, for ⁹³Nb, for the crystal whose published structure has space group Amm2 (quoted by Lynch, thesis, 2017).", "The measured asymmetry of the field gradient of its Nb atoms is 0.8, for the crystal whose published structure has space group Amm2 (quoted by Lynch, thesis, 2017)."], "ground_state": {"method": "r²SCAN", "program": "dft", "energy_above_hull_meV_per_atom": 0, "magnetic_order": "none"}, "notes_on_the_results": {"notes": ["By Löwdin's projections, Nb's d orbitals hold 3.09 electrons, and dxy + dx²−y² − (dxz + dyz)/2 − dz² is −0.03, with z along the axis of Vzz. These counts move charge from anions to cations, so they compare only between sites with like neighbours, and to about 0.03 electron. A positive imbalance makes Vzz more positive, but uneven p orbitals, which aren't counted, often outweigh it."]}, "run_times": {"this_property": ["r²SCAN single point with electric field gradients (5 atoms, 588 k-points): 6 s on 4 vCPUs (AMD EPYC).", "r²SCAN single point (5 atoms, 588 k-points): 7 s on 4 vCPUs (AMD EPYC).", "Together these used 52 vCPU-seconds."]}}